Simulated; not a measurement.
{"formula": "TiO2", "space_group": "I4_1/amd", "property": "the optical frequencies, with the atoms that move in each", "method": {"name": "lattice dynamics at Γ, starting from the crystal as relaxed in PBE+D3", "program": "our DFT code", "run_in": "PBE+D3", "as_run": ["Our DFT code calculated the vibrations at Γ by perturbation theory in PBE+D3, for the relaxed crystal."], "in_general": "The harmonic frequencies at the zone centre of the primitive cell are calculated in the ground state's own method and magnetic order, for a metal or an insulator. They leave out the longitudinal shift, anharmonicity and the rest of the zone, so they can't show that a crystal is stable. Against 15 or more crystals' measurements, r²SCAN's and HSE06's highest frequency was typically 2 or 3% off, more if soft. Our DFT code gives the force constants, or VASP the forces on displaced atoms, from which our own scripts take them. The scripts impose the crystal's symmetry and the acoustic sum rule, and find the modes."}, "notes": ["Our DFT code calculated the vibrations at Γ by perturbation theory in PBE+D3, for the relaxed crystal."], "structure": {"origin_choice": 2, "cell": {"a": 3.788, "c": 9.569}, "sites": [["Ti", "4a", 0, 0.75, 0.125], ["O", "8e", 0, 0.25, 0.0831]], "relaxed_in": "PBE+D3", "starting_structure": "a measured one from the Crystallography Open Database"}, "values": {"lowest_optical_vibration_at_Γ_in_cm⁻¹": 124, "highest_vibration_at_Γ_without_the_longitudinal_shift_in_cm⁻¹": 612}, "notes_on_the_results": {"notes": ["Optical vibrations at Γ in cm⁻¹, each with the element that has the largest share of its kinetic energy: 124 (×2, 98% Ti), 171 (×2, 99% O), 217 (×2, 62% O), 315 (60% O), 370 (99% Ti), 415 (×2, 98% O), 488 (99% O), 504 (100% O), 531 (100% O), 612 (×2, 100% O). In a polar crystal these are the transverse frequencies.", "Each element's frequency in cm⁻¹, if one of its atoms moved in every primitive cell, all in step, with the other atoms held, as a root mean square over sites and directions: Ti 205 and O 412. That leaves out the forces between an atom and its own copies, the nearest 3.8 Å away, so an atom that moved alone could be far faster. The root mean square of all the frequencies at Γ, with the three acoustic ones as zero, is 357 cm⁻¹."]}, "run_times": {"this_calculation": ["Our DFT code, PBE+D3 DFPT Γ-point phonons with their ground state (6 atoms, 200 k-points): 21 s on 4 vCPUs (Intel Xeon)."]}}